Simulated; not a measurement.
{"formula": "TiB", "space_group": "Cmcm", "property": "orbital make-up of the electronic states", "method": {"name": "r²SCAN, with Löwdin's projections of the states", "program": "our DFT code", "known_error": "In our tests on 61 crystals, our DFT code and VASP agreed within 0.05 eV on a centre and 1 point on a share nine times in ten, but another choice of orbitals often changes a share by 10 to 60% of itself, and typically moves a centre by 0.1 eV, or by 0.3 for an early metal's d and 0.7 for a metal's p."}, "notes": ["Our DFT code projects the states on free atoms' orbitals, made orthogonal by Löwdin's method, and our own script averages over energy, so counts and shares are approximate.", "A shell's centre is the mean energy of the middle 80% of its filled states, over all its element's atoms, and its marks are the means around their 10% and 90% points. Its count includes its share of the bonds, so a formally empty shell has one too.", "Energies are from the Fermi level, and states are counted down to −17 eV. A shell may have gaps between its marks, so its centre is a mean and needn't be a level. Weight in a distant band can pull a mark far out, and the centre too.", "Densities of states are of both spins, and are converged to about 5%, except beside narrow peaks and in dips. Those at the Fermi level are averaged over about 0.1 eV, so beside a steep edge they take in its tail.", "The rest of the states lies in shells that aren't named, such as most elements' outer s, or in no orbital, as between the atoms. Most metals' empty p shells aren't projected on, so their neighbours' counts and shares take in part of that weight."], "values": {"filled_shells": {"Ti 3d": {"electrons_per_atom": 2.8, "centre_eV": -1.79, "lower_mark_eV": -5.4, "upper_mark_eV": -0.3}, "B 2p": {"electrons_per_atom": 2.7, "centre_eV": -3.38, "lower_mark_eV": -7.6, "upper_mark_eV": -1.3}}, "states_at_the_fermi_level_per_eV_per_atom": 0.46, "mean_states_per_eV_per_atom_in_ranges_from_the_fermi_level": {"−1.5 to 0 eV": 0.57, "−0.3 to 0 eV": 0.53, "0 to 0.3 eV": 0.45, "0 to 1.5 eV": 0.37}, "shares_at_the_fermi_level_percent": {"Ti 3d": 88, "B 2p": 8, "the rest": 4}, "states_at_the_fermi_level_per_eV_per_atom_of_its_element": {"Ti 3d": 0.82, "B 2p": 0.074}}, "structure": {"cell": {"a": 3.279, "b": 8.469, "c": 3.048}, "sites": [["Ti", "4c", 0, 0.1438, 0.25], ["B", "4c", 0, 0.4415, 0.25]], "relaxed_in": "r²SCAN", "starting_structure": "a calculated one from the Alexandria database"}, "ground_state": {"method": "r²SCAN", "program": "our DFT code", "energy_above_hull_meV_per_atom": 0, "magnetic_order": "none"}, "notes_on_the_results": {"notes": ["Within 1.5 eV of the Fermi level the density of states, per eV and atom and averaged over about 0.1 eV, is highest (0.83) at −0.45 eV. It stays above half of that from −2.63 to +0.62 eV, which reaches beyond those 1.5 eV. Within 1.5 eV of the Fermi level it is lowest (0.23) at +1.20 eV."]}, "run_times": {"this_property": ["Our DFT code, r²SCAN single point with density of states (4 atoms, 12×12×12 k-mesh, 21×21×21 k-mesh for the density of states): 9 s on 16 vCPUs (AMD EPYC)."]}}